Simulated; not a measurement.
{"formula": "LaMgRhIn3", "space_group": "Pmma", "property": "relaxed structure and formation energy", "method": {"name": "r²SCAN", "program": "dft", "known_error": "On alloys and other crystals with few anions or none in our tests, it missed measured formation enthalpies by 0.05 eV per atom and volumes by 1.5% on average. Its competing phases and elements may have used any of our builds. Put on one zero, their energies agreed within 0.13 meV per atom in nine of ten, but about one magnetic run in fifty ended in another state."}, "notes": ["A learned potential took the relaxation's first steps, and DFT finished it. No distortion of lower symmetry was looked for, except any that an order of spins or orbitals brings, so the crystal may be unstable against one.", "The hull is built from a list of measured and predicted phases of these elements, in the same method. Most of those were relaxed by a learned potential and then loosely by DFT, which in a few left the potential's cell as it was.", "In our tests the cohesive energies of 22 transition metals missed by 0.4 eV per atom on average, and a compound carries its elements' errors in proportion.", "The states at the Fermi level are averaged over about 0.1 eV.", "A label such as In1 counts that element's sites, in the structure's order.", "The formation energy is relative to double hcp La, hcp Mg, fcc Rh and tetragonal In.", "Our list of phases has no other structure of this formula, so none was compared."], "structure": {"cell": {"a": 8.363, "b": 4.401, "c": 7.446}, "sites": [["La", "2e", 0.25, 0, 0.3962], ["Mg", "2a", 0, 0, 0], ["Rh", "2e", 0.25, 0, 0.7934], ["In", "2f", 0.25, 0.5, 0.0518], ["In", "4j", 0.0583, 0.5, 0.6974]], "relaxed_in": "r²SCAN", "before_relaxation": {"source": "a guess, made by putting other elements into another crystal's structure, and relaxing or resizing it with learned potentials", "space_group": "Pmma", "cell": {"a": 8.323, "b": 4.431, "c": 7.375}, "sites": [["La", "2e", 0.25, 0, 0.3992], ["Mg", "2a", 0, 0, 0], ["Rh", "2e", 0.25, 0, 0.7924], ["In", "2f", 0.25, 0.5, 0.0505], ["In", "4j", 0.0579, 0.5, 0.6973]]}}, "values": {"formation_energy_eV_per_atom": -0.647, "energy_above_hull_meV_per_atom": 0, "cohesive_energy_eV_per_atom": 3.69, "band_gap_eV": 0.0, "states_at_fermi_level_per_eV_per_atom": 0.41, "unenhanced_sommerfeld_coefficient_mJ_per_K2_per_mol_of_atoms": 0.97, "density_g_per_cm3": 7.4, "volume_Å3_per_atom": 22.84, "magnetic_order": "none", "dimensions_of_bonding": 3, "is_polar": false, "nearest_neighbours_Å": {"Mg–Rh": 2.6, "Rh–In": 2.81, "La–Rh": 2.96}, "neighbours": {"La": "1 Rh at 2.96 Å, 10 In (2 at 3.38, 4 at 3.46 and 4 at 3.53 Å) and 2 Mg at 3.62 Å", "Mg": "2 Rh at 2.60 Å (180° apart), 8 In (4 at 3.06 and 4 at 3.19 Å) and 2 La at 3.62 Å [cuboctahedron]", "Rh": "2 Mg at 2.60 Å, 6 In (4 at 2.81 and 2 at 2.92 Å) and 1 La at 2.96 Å", "In1": "2 Rh at 2.92 Å, 4 Mg at 3.06 Å, 4 In (2 at 3.09 and 2 at 3.18 Å) and 2 La at 3.38 Å [distorted cuboctahedron]", "In2": "2 Rh at 2.81 Å, 4 In at 3.09 to 3.21 Å, 2 Mg at 3.19 Å and 4 La (2 at 3.46 and 2 at 3.53 Å)"}, "lowest_mixture_of_other_formulas": [{"formula": "LaRhIn2", "space_group": "Cmcm", "share_of_atoms": 0.311, "formation_energy_eV_per_atom": -0.772, "structure_is_from": "the Materials Project"}, {"formula": "La4RhIn12", "space_group": "Im-3m", "share_of_atoms": 0.283, "formation_energy_eV_per_atom": -0.632, "structure_is_from": "Alexandria"}, {"formula": "Mg3RhIn", "space_group": "Cmcm", "share_of_atoms": 0.278, "formation_energy_eV_per_atom": -0.377, "structure_is_by_analogy": true}, {"formula": "La4Rh3In16", "space_group": "P4/mmm", "share_of_atoms": 0.128, "formation_energy_eV_per_atom": -0.618, "structure_is_by_analogy": true}], "energy_above_that_mixture_meV_per_atom": -44}, "notes_on_the_results": {"notes": ["The relaxed crystal is itself among the listed phases, one built by analogy with a form of CeMgRhIn₃.", "No lower state came from starting with parallel spins."]}, "run_times": {"relaxation_and_ground_state": ["The learned potential PET-MAD, first guess at the structure, which DFT may not use (12 atoms): 12 s on 4 vCPUs (AMD EPYC).", "r²SCAN single point, 4 runs (12 atoms): from 13 s (128 k-points, light settings) to 26 s (128 k-points, spin-polarised, light settings) on 4 vCPUs (AMD EPYC), summing to 85 s.", "r²SCAN single point (12 atoms, 320 k-points): 15 s on 16 vCPUs (Intel Xeon).", "r²SCAN relaxation, 2 runs (12 atoms): 16 s (144 k-points, 6 steps) and 20 s (320 k-points, 5 steps) on 16 vCPUs (AMD EPYC).", "r²SCAN single point with band energies (12 atoms, 168 k-points, bands at 170 k-points): 15 s on 16 vCPUs (AMD EPYC).", "Together these used 24 vCPU-minutes."]}}